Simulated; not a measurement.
{"formula": "AgFeV2O7", "space_group": "P-1", "property": "surface energy and band edges", "of": {"face": "(0 1 0)", "termination": "O, with AgFeO2 at 0.22 Å, O at 0.42 Å and O at 0.77 Å beneath it as cut"}, "method": {"name": "r²SCAN+U (U = 2.5 eV on Fe and 1 eV on V) on a slab, with HSE06 for the band edges that are marked so", "program": "dft", "known_error": "Magnets with a gap are untested, and on ten faces of other crystals ionisation energies were on average 0.8 eV too low in r²SCAN and 0.4 eV off in HSE06, and up to 1.7 and 1.1 too low. No slab in those tests had a U."}, "notes": ["The slab was started in the crystal's magnetic order, and no other was tried at the face.", "The moments are sizes, for each element's outermost atoms, however deep those lie. Each is within a sphere whose radius is about 0.4 of its atom's shortest bond, so a change in that bond at the face changes the value by that alone.", "The cut breaks 4.7 Ag–O (2.24 Å) and 4.7 Fe–O (2.09 Å) bonds per nm², for the two new faces together.", "With a U, the d or f electrons at a face may have several states, and no other was sought.", "The slab is bare and stoichiometric. A learned potential (PET-OMat) chose its cut and starting positions, from which r²SCAN+U relaxed it, with its middle held. A reconstruction may have been missed.", "The remaining notes are on the crystal's structure and ground state.", "In our tests on oxides, the gap in r²SCAN with a U missed measured ones by 0.5 eV on average, and was about as often too wide as too narrow.", "r²SCAN+U can choose the wrong magnetic order, or give one to a crystal that really has none."], "structure": {"cell": {"a": 5.617, "b": 7.456, "c": 7.65, "alpha": 64.89, "beta": 89.55, "gamma": 78.83}, "sites": [["Ag", "2i", 0.1682, 0.3363, 0.4601], ["Fe", "2i", 0.1756, 0.3182, 0.9756], ["V", "2i", 0.2975, 0.7817, 0.2467], ["V", "2i", 0.3053, 0.7767, 0.7127], ["O", "2i", 0.08, 0.6544, 0.2271], ["O", "2i", 0.1018, 0.635, 0.8605], ["O", "2i", 0.2087, 0.0156, 0.6609], ["O", "2i", 0.2238, 0.0241, 0.0899], ["O", "2i", 0.3215, 0.7516, 0.4894], ["O", "2i", 0.4114, 0.3013, 0.1749], ["O", "2i", 0.4287, 0.329, 0.794]], "relaxed_in": "r²SCAN+U (U = 2.5 eV on Fe and 1 eV on V)", "starting_structure": "a measured one from the Crystallography Open Database", "slab": {"atoms": 132, "thickness_A": 19.8, "surface_cell": {"a": 5.62, "b": 15.3, "gamma": 90.4}}}, "values": {"surface_energy_J_per_m2": 0.4, "ionisation_energy_eV": 6.32, "electron_affinity_eV": 4.62, "ionisation_energy_hse06_eV": 7.1, "electron_affinity_hse06_eV": 4.39, "gap_at_face_eV": 1.69, "tensile_surface_stress_averaged_over_directions_N_per_m": 1.2, "outer_atoms_move_out_from_slab_middle_A": {"O": -0.14}, "moment_within_spheres_of_topmost_atoms_μB": {"Fe": 3.87}, "their_moment_within_spheres_in_the_crystal_μB": {"Fe": 3.98}}, "ground_state": {"method": "r²SCAN+U", "program": "dft", "energy_above_hull_meV_per_atom": 0, "magnetic_order": "antiferromagnetic"}, "run_times": {"this_property": ["The learned potential PET-OMat, first guess at the structure, which DFT may not use (44 atoms): 18 s on 4 vCPUs (AMD EPYC).", "The learned potential PET-OMat, screening and relaxations of candidate slabs, 4 runs: from 3.9 min (at most 96 atoms, 1 face) to 25 min (at most 200 atoms, 11 faces) on 16 vCPUs (AMD EPYC), summing to 43 min.", "r²SCAN+U relaxation in a fixed cell, 6 runs (spin-polarised, cell with vacuum): from 56 s (44 atoms, 9 k-points, 7 steps) to 4.7 min (132 atoms, 6 k-points, 6 steps) on 16 vCPUs (AMD EPYC), summing to 18 min.", "r²SCAN+U single point, 12 runs (spin-polarised): from 19 s (44 atoms, 6 k-points, cell with vacuum) to 2.5 min (132 atoms, 8 k-points, cell with vacuum) on 16 vCPUs (AMD EPYC), summing to 13 min.", "r²SCAN+U single point with band energies, 4 runs (spin-polarised): from 20 s (44 atoms, 18 k-points, bands at 1 k-point) to 7.1 min (132 atoms, 8 k-points, bands at 22 k-points, cell with vacuum) on 16 vCPUs (AMD EPYC), summing to 17 min.", "HSE06 single point with band energies (44 atoms, 18 k-points, bands at 3 k-points, spin-polarised): 1.9 min on 32 vCPUs (AMD EPYC).", "HSE06 single point, 3 runs (spin-polarised, cell with vacuum): from 2.1 min (44 atoms, 6 k-points) to 5.2 min (88 atoms, 3 k-points) on 16 vCPUs (AMD EPYC), summing to 11 min.", "Together these used 28 vCPU-hours.", "These runs were for 3 cuts of its faces together."]}}